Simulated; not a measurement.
{"formula": "CoMn2V3(PO4)6", "space_group": "P1", "property": "relaxed structure and formation energy", "method": {"name": "r²SCAN+U (U = 2.3 eV on Co, 1.7 eV on Mn and 1 eV on V)", "program": "dft", "known_error": "On oxides and halides with a U in our tests, it missed measured formation enthalpies by 0.03 eV per atom and volumes by 1% on average. Its competing phases and elements may have used any of our builds. Put on one zero, their energies agreed within 0.13 meV per atom in nine of ten, but about one magnetic run in fifty ended in another state."}, "notes": ["The hull is built from a list of measured and predicted phases of these elements, in the same method. Most of those were relaxed by a learned potential and then loosely by DFT, which in a few left the potential's cell as it was.", "The energies of the metals with a U, and of O₂, F₂ and Cl₂, each have a shift that is fitted to measured formation enthalpies.", "A label such as Mn1 counts that element's sites, in the structure's order.", "The formation energy is relative to Co's fitted energy, Mn's fitted energy, V's fitted energy, black P (measured enthalpies usually start from red P or else from white P, which lies higher) and O₂'s fitted energy.", "Its gap is called direct or indirect in the zone of the magnetic cell, which is twice as large as the crystal's primitive cell and folds its bands.", "In our tests on oxides, the gap in r²SCAN with a U missed measured ones by 0.5 eV on average, and was about as often too wide as too narrow.", "r²SCAN+U can choose the wrong magnetic order, or give one to a crystal that really has none.", "With a U, an order of the d orbitals can distort a crystal far more than it really does."], "caution": "Some of these results are doubtful; see the notes after them.", "structure": {"cell": {"a": 8.488, "b": 8.49, "c": 8.491, "alpha": 60.39, "beta": 60.39, "gamma": 60.33}, "sites": [["Co", "1a", 0, 0, 0], ["Mn", "1a", 0.1425, 0.1373, 0.137], ["Mn", "1a", 0.6416, 0.6391, 0.6402], ["V", "1a", 0.2872, 0.2837, 0.2835], ["V", "1a", 0.4984, 0.4948, 0.4956], ["V", "1a", 0.7894, 0.7867, 0.7862], ["P", "1a", 0.1017, 0.6781, 0.3963], ["P", "1a", 0.1885, 0.5982, 0.893], ["P", "1a", 0.3983, 0.0991, 0.6783], ["P", "1a", 0.6016, 0.8916, 0.1856], ["P", "1a", 0.682, 0.3958, 0.0993], ["P", "1a", 0.8969, 0.1839, 0.5973], ["O", "1a", 0.0216, 0.6379, 0.8357], ["O", "1a", 0.065, 0.1925, 0.4033], ["O", "1a", 0.1022, 0.8675, 0.2348], ["O", "1a", 0.1386, 0.5164, 0.3352], ["O", "1a", 0.1682, 0.7563, 0.9386], ["O", "1a", 0.1976, 0.4039, 0.0617], ["O", "1a", 0.2355, 0.1021, 0.8666], ["O", "1a", 0.2556, 0.6215, 0.4771], ["O", "1a", 0.3381, 0.1357, 0.5158], ["O", "1a", 0.3853, 0.5593, 0.7305], ["O", "1a", 0.4081, 0.0608, 0.1931], ["O", "1a", 0.4803, 0.2519, 0.6213], ["O", "1a", 0.5205, 0.3346, 0.1358], ["O", "1a", 0.5606, 0.902, 0.6982], ["O", "1a", 0.5636, 0.7294, 0.3821], ["O", "1a", 0.6252, 0.4771, 0.2528], ["O", "1a", 0.6421, 0.834, 0.0182], ["O", "1a", 0.7009, 0.5586, 0.9026], ["O", "1a", 0.7336, 0.3801, 0.5611], ["O", "1a", 0.7596, 0.9378, 0.1651], ["O", "1a", 0.8387, 0.0165, 0.638], ["O", "1a", 0.8714, 0.234, 0.1007], ["O", "1a", 0.905, 0.6969, 0.5594], ["O", "1a", 0.9444, 0.1613, 0.7552]], "relaxed_in": "r²SCAN+U (U = 2.3 eV on Co, 1.7 eV on Mn and 1 eV on V)", "before_relaxation": {"source": "a calculated one from the Materials Project", "space_group": "R3", "cell": {"a": 8.599, "c": 21.008}, "sites": [["Co", "3a", 0, 0, 0], ["Mn", "3a", 0, 0, 0.1433], ["Mn", "3a", 0, 0, 0.6456], ["V", "3a", 0, 0, 0.2896], ["V", "3a", 0, 0, 0.5014], ["V", "3a", 0, 0, 0.7898], ["P", "9b", 0.0004, 0.2924, 0.8967], ["P", "9b", 0.0431, 0.6684, 0.0625], ["O", "9b", 0.0025, 0.8111, 0.4564], ["O", "9b", 0.0081, 0.1987, 0.8356], ["O", "9b", 0.017, 0.1818, 0.565], ["O", "9b", 0.0261, 0.8367, 0.0681], ["O", "9b", 0.1382, 0.4642, 0.6244], ["O", "9b", 0.1428, 0.6668, 0.002], ["O", "9b", 0.168, 0.4851, 0.893], ["O", "9b", 0.1702, 0.6913, 0.391]]}}, "values": {"formation_energy_eV_per_atom": -2.404, "energy_above_hull_meV_per_atom": 24, "band_gap_eV": 0.59, "gap_is_direct": false, "least_direct_gap_eV": 0.6, "density_g_per_cm3": 3.39, "volume_Å3_per_atom": 12.12, "magnetic_order": "antiferromagnetic", "kind_of_order_is_decided_in_this_method": false, "net_moment_μB_per_formula_unit": 0.0, "dimensions_of_bonding": 3, "is_polar": true, "nearest_neighbours_Å": {"P–O": 1.48, "V–O": 1.84, "Co–O": 1.98, "Mn–O": 2.15}, "neighbours": {"Co": "6 O at 1.98 to 2.13 Å [CoO₆ octahedron, angles 80 to 100°]", "Mn1": "6 O at 2.15 to 2.25 Å", "Mn2": "6 O at 2.22 to 2.27 Å", "V1 and V3": "6 O at 1.85 to 2.03 Å [VO₆ octahedron, angles 78 to 98°]", "V2": "6 O (3 at 1.84 and 3 at 1.97 Å) [VO₆ octahedron, angles 82 to 97°]", "P1, P2, P3, P4, P5 and P6": "4 O at 1.48 to 1.56 Å", "O1, O4, O8, O9, O12, O13, O16, O17 and O21": "1 P at 1.53 to 1.56 Å and 1 V at 1.84 to 1.88 Å (P–O–V 153 to 154°)", "O2, O6, O10, O11, O14, O15, O18, O19 and O23": "1 P at 1.55 to 1.56 Å, 1 V at 1.97 to 2.03 Å and 1 Mn at 2.22 to 2.27 Å", "O3, O7 and O22": "1 P at 1.51 Å, 1 Co at 2.12 to 2.13 Å and 1 Mn at 2.15 to 2.16 Å", "O5, O20 and O24": "1 P at 1.48 Å and 1 Co at 1.98 to 2.00 Å (P–O–Co 148 to 150°)"}, "shortest_distances_of_other_pairs_Å": {"Co–Mn": 2.88, "Mn–V": 2.99}, "lowest_mixture_of_other_formulas": [{"formula": "Co(VO)2(PO4)2", "space_group": "P2_1/c", "share_of_atoms": 0.417, "formation_energy_eV_per_atom": -2.382, "structure_is_from": "the Materials Project"}, {"formula": "Mn2P2O7", "space_group": "C2/m", "share_of_atoms": 0.306, "formation_energy_eV_per_atom": -2.459}, {"formula": "VP2O7", "space_group": "P-1", "share_of_atoms": 0.278, "formation_energy_eV_per_atom": -2.462, "structure_is_from": "Alexandria"}], "energy_above_that_mixture_meV_per_atom": 24}, "notes_on_the_results": {"notes": ["DFT reaches this structure both by itself and after a learned potential has taken the relaxation's first steps. No distortion of lower symmetry was looked for, except any that an order of spins or orbitals brings, so the crystal may be unstable against one.", "The crystal's structure is within 0.1 Å of space group R3.", "The crystal's relaxation began in space group R3 with 36 atoms in the primitive cell, and didn't keep that symmetry.", "Through its 6 O, Co shares a face with 1 Mn, and corners with 6 P. Through its 6 O, Mn1 shares faces with 1 Co and 1 V, and corners with 6 P. Through its 6 O, Mn2 shares faces with 2 V, and corners with 6 P. Through its 6 O, each V shares a face with 1 Mn, and corners with 6 P. Through its 4 O, each P shares corners with 1 Co, 2 Mn and 3 V.", "No other structure of this formula was found to lie lower.", "The magnetic order is undecided, since the lowest states are too close to rank with confidence.", "Occupations of the d shells' natural orbitals, out of 1 for each spin, with U = 2.3 eV on Co and 1.7 eV on Mn and 1 eV on V: Co, majority 1.00 × 3, 0.99 × 2 and minority 0.99, 0.97, 0.10 × 2, 0.04; Mn1, majority 1.00 × 2, 0.99 × 2, 0.98 and minority 0.07 × 2, 0.02 × 3; Mn2, majority 1.00 × 2, 0.99 × 3 and minority 0.07 × 2, 0.02 × 3; V1, majority 0.99, 0.31, 0.30, 0.24 × 2 and minority 0.27 × 2, 0.17 × 2, 0.10. Other sites are left out.", "The electrons with a U may settle in several states, and this is the lowest that a search found in this cell. The orbitals with a U have less symmetry than the starting structure, and the atoms were free to follow."]}, "run_times": {"relaxation_and_ground_state": ["The learned potential PET-OMat, first guess at the structure, which DFT may not use (36 atoms): 15 s on 4 vCPUs (AMD EPYC).", "r²SCAN+U single point, 6 runs (36 atoms, 3×3×3 k-mesh, spin-polarised): 35 s to 7.8 min each on 16 vCPUs (AMD EPYC), summing to 26 min.", "r²SCAN+U search for the lowest filling of the orbitals, 4 runs (36 atoms, spin-polarised, light settings): from 29 min (8 k-points) to 40 min (9 k-points) on 4 vCPUs (AMD EPYC), summing to 2.2 h.", "r²SCAN+U search for the lowest filling of the orbitals (72 atoms, 4 k-points, spin-polarised, light settings): 82 s on 16 vCPUs (AMD EPYC).", "r²SCAN+U single point, 86 runs (spin-polarised): from 23 s (72 atoms, 8 k-points, light settings) to 4.5 min (36 atoms, 192 k-points) on 16 vCPUs (AMD EPYC), summing to 83 min.", "r²SCAN+U relaxation, 11 runs (spin-polarised): from 51 s (36 atoms, 3×3×3 k-mesh, 4 steps) to 4.6 min (72 atoms, 24 k-points, 8 steps) on 16 vCPUs (AMD EPYC), summing to 34 min.", "r²SCAN+U single point with band energies, 2 runs (72 atoms, 72 k-points, spin-polarised): 4.9 min (bands at 51 k-points) and 6.5 min (bands at 125 k-points) on 16 vCPUs (AMD EPYC).", "Together these used 50 vCPU-hours."]}}